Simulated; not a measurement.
{"formula": "MgHfRhZn", "space_group": "F-43m", "property": "optical response and colour of a metal", "method": {"name": "r²SCAN", "program": "dft", "known_error": "In our tests on 21 metals, its reflectance near 633 nm missed the measured one by 4 percentage points in the median, but by 19 to 28 in copper, TiN and AuAl₂, and in an earlier test by 38 in VN."}, "notes": ["The spectrum is that of independent particles, without local fields or spin–orbit coupling. The free electrons' damping isn't calculated, but taken as 0.1 eV. The transitions between bands are smeared by 0.1 eV, and their lifetimes, which would smooth peaks and dips, are left out.", "A reflectance is a flat surface's at normal incidence, and the colour is that of its mirror reflection in daylight. They and ε are means over polarisations. The film is free-standing and has that mean ε, and the sunlight is AM1.5G. The sphere is far smaller than the wavelength, and a value for a range is a mean over photon energy. The dip is the lowest clear local minimum from 390 to 750 nm, and its place is only rough.", "The lowest plasmon is taken as the first energy at which ε₁ rises through zero with an ε₂ under 2, or under 5 if that zero is sharp. The strongest peak of energy loss can lie far higher. Over 8 eV ε₁ often grazes zero, so the plasmon can be many eV wide, and another zero could have counted. Its energy hasn't been tested against measurement."], "values": {"unscreened_plasma_energy_of_free_electrons_eV": 5.01, "lowest_plasmon_eV": 13.66, "interband_onset_eV": null, "reflectance_percent": {"450 nm": 50, "550 nm": 37, "633 nm": 35, "650 nm": 39}, "permittivity_at_633_nm": {"ε1": 0.75, "ε2": 7.2}, "dip_in_reflectance": {"wavelength_nm": 600, "reflectance_percent": 30}, "interband_ε2": {"0.5 eV": 38, "0.75 eV": 40, "1 eV": 36, "1.25 eV": 23, "1.5 eV": 14, "2 eV": 6.8, "3 eV": 13, "5 eV": 13}, "colour_CIELAB": {"L*": 67, "a*": -2, "b*": -14, "C*": 14}, "sunlight_absorbed_by_an_opaque_piece_percent": 43, "daylight_through_a_10_nm_film_percent": 39, "absorption_of_a_small_sphere_in_water_um2_per_um3": {"400 to 700 nm": 16, "700 to 1350 nm": 7.3}, "mean_interband_ε2_from_800_to_2500_nm": 31}, "structure": {"cell": {"a": 6.417}, "sites": [["Mg", "4a", 0, 0, 0], ["Hf", "4b", 0.5, 0.5, 0.5], ["Rh", "4c", 0.25, 0.25, 0.25], ["Zn", "4d", 0.75, 0.75, 0.75]], "relaxed_in": "r²SCAN", "starting_structure": "a calculated one from the Alexandria database"}, "ground_state": {"method": "r²SCAN", "program": "dft", "energy_above_hull_meV_per_atom": 81, "magnetic_order": "none"}, "notes_on_the_results": {"notes": ["The mean ε₁ first rises through zero at 1.93 eV, but with an ε₂ of 7.3 that is too damped to count as a plasmon. The lowest zero that is sharp, or has little loss, is the plasmon at 13.66 eV.", "Up to 8 eV, the mean ε₂ of the transitions between bands has local peaks of 18 at 2.6 eV and 16 at 4.9 eV. It is already over 1 at 0.3 eV, the lowest energy that is looked at, so no onset is given. A clear window, in which it stays under 1 just above the plasmon, is looked for only where the plasmon lies under 5 eV.", "Between 0.5 and 5 eV, a small sphere of it in water absorbs with its most prominent peak at 1.87 eV, where its cross-section for each volume is 25 μm² per μm³ and ε is −1.7 + 7.7i. By 5 eV that cross-section has risen further, to 42. The sphere's plasmon needs ε₁ near −3.5 and a small ε₂."]}, "run_times": {"this_property": ["r²SCAN single point with independent-particle optics (4 atoms, 1,024 k-points, 65 bands, k·p interpolation between the k-points): 30 s on 4 vCPUs (AMD EPYC)."]}}